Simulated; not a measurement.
{"formula": "HfRhSi", "space_group": "Pnma", "property": "electric field gradients and quadrupole couplings", "method": {"name": "r²SCAN", "program": "dft", "known_error": "In our tests on 74 crystals, 83 quadrupole couplings of various elements lay typically 10% from the measured ones, and within 25% four times in five, though small ones can be far off."}, "notes": ["The gradients are for atoms at rest. Vzz is the tensor's principal value of largest size. A coupling is the size of eQVzz/h, for the isotope's tabulated quadrupole moment Q (Stone, IAEA, INDC(NDS)-0833, 2021).", "Spin–orbit coupling is left out, which can move the gradients at and beside Hf. In our tests it moved some heavy elements' by next to nothing, and Bi's in Bi₂Se₃ by over half."], "caution": "Some of these results are doubtful; see the notes after them.", "structure": {"cell": {"a": 6.491, "b": 3.899, "c": 7.407}, "sites": [["Hf", "4c", 0.0198, 0.25, 0.1854], ["Rh", "4c", 0.1489, 0.25, 0.5663], ["Si", "4c", 0.2738, 0.25, 0.8835]], "relaxed_in": "r²SCAN", "starting_structure": "a calculated one from the Materials Project"}, "values": {"sites": {"Hf": {"Vzz_1e21_V_per_m2": -9.09, "asymmetry": 0.05, "Vzz_axis": "along c", "isotope": "177Hf", "quadrupole_coupling_size_MHz": 741, "highest_NQR_line_MHz": 159}, "Rh": {"Vzz_1e21_V_per_m2": -3.67, "asymmetry": 0.78}, "Si": {"Vzz_1e21_V_per_m2": 0.41, "asymmetry": 0.77}}}, "ground_state": {"method": "r²SCAN", "program": "dft", "energy_above_hull_meV_per_atom": 0, "magnetic_order": "none"}, "notes_on_the_results": {"notes": ["Among the atoms of Hf, Vzz lies along 2 different directions.", "At Rh and Si, a coarser mesh of k-points may change the gradient by up to a quarter, or by 0.04 × 10²¹ V/m² where it is small."]}, "run_times": {"this_property": ["r²SCAN single point with electric field gradients (12 atoms, 1,008 k-points): 17 s on 16 vCPUs (AMD EPYC).", "r²SCAN single point with electric field gradients (12 atoms, 480 k-points): 33 s on 4 vCPUs (AMD EPYC).", "Together these used 6.7 vCPU-minutes."]}}